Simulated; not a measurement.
{"formula": "WS2", "space_group": "P6_3/mmc", "property": "point defect", "of": {"defect": "Cl on S's site"}, "method": {"name": "HSE06 supercell at one k-point, with the atoms held where r²SCAN+rVV10 left them after a search in PBEsol, and corrected for its size", "program": "VASP 6.6.1, with our DFT code for the band gap and the permittivities, and pydefect 0.10.1 for the correction", "known_error": "Twenty donors' levels were 0.13 eV from measured ones on average, but the eight deeper than 0.1 eV were 0.3 off and the worst 1.2."}, "notes": ["Charges from +1 to −1 were calculated, in a supercell of 54 atoms whose images lie 9.5 Å apart. There, at one mean-value k-point, away from Γ, VASP relaxed ten defect structures with PBEsol, and then, with r²SCAN+rVV10, the best at each charge that the defect held. A relaxation stops, often at its first step in the second functional, once it is predicted to gain under 4 meV more in the first or 8 meV in the second, and that gain is counted. One that runs out of steps may have up to 50 meV left. The size correction (after Kumagai and Oba) uses a static permittivity of 5.2 to 13.2 by axis.", "Only the nearest neighbours are listed, so longer bonds may be left out.", "The remaining notes are on the crystal's structure and ground state.", "A crystal with this formula and space group has been made, but this one began from another, predicted structure, and needn't have the same arrangement of atoms.", "The gap in r²SCAN+rVV10 is typically 20 to 30% too narrow, by our tests."], "caution": "Some of these results are doubtful; see the notes after them.", "structure": {"cell": {"a": 3.173, "c": 12.623}, "sites": [["W", "2b", 0, 0, 0.25], ["S", "4f", "1/3", "2/3", 0.1263]], "relaxed_in": "r²SCAN+rVV10", "starting_structure": "a calculated one from the Open Quantum Materials Database"}, "values": {"host_band_gap_eV": 1.66, "stable_charges": [1, 0], "transition_levels": [{"charges": "+1/0", "above_valence_band_eV": 1.09, "below_conduction_band_eV": 0.57}]}, "ground_state": {"method": "r²SCAN+rVV10", "program": "our DFT code", "energy_above_hull_meV_per_atom": 6, "magnetic_order": "none"}, "notes_on_the_results": {"notes": ["VASP then ran HSE06 on four of the defect's structures and on the perfect cell, with the atoms held. Those are the states that were stable in r²SCAN or might become so, and the hybrid hasn't tested any other charge. The valence-band top is the perfect cell's highest level, moved by r²SCAN's step from its k-point to the true top, and the gap of 1.7 eV is HSE06's by our DFT code. These values leave out spin–orbit coupling, which narrows the ground state's gap by 0.06 eV.", "As the Fermi level rises through the gap, the defect's charge goes from +1 to 0. (+1/0) lies 1.09 eV above the valence-band top and 0.57 eV below the conduction-band bottom. No negative state was found to be stable in the gap (though the crossing (0/−1) lies only 0.11 eV inside the conduction band).", "Counting from the valence-band top, the study from r²SCAN+rVV10's energies, in the same gap, has (+1/0) at 1.00 eV; (0/−1) unsettled at 1.64 eV. That study's energy at a charge of 0 isn't plain r²SCAN's, whose self-interaction tends to spread a carrier. The trapped electron's energy is taken from its orbital, as calculated in the same structure without that carrier. Not all of that study's levels are settled.", "At a charge of +1, it has 3 W at 2.45 Å, where S had 3 W at 2.41 Å. At a charge of 0, with one unpaired electron and 66% of the atoms' spin on one W, it has 3 W at 2.46 to 2.78 Å, where S had 3 W at 2.41 Å, and lies 0.3 Å off the site.", "With self-interaction taken out, the study in r²SCAN traps an electron 0.66 eV from the conduction-band bottom, at a charge of 0. Methods can differ by half an eV or more on such a carrier, even on one structure.", "The remaining notes are on the crystal's structure and ground state.", "The crystal lies 6 meV per atom above another structure of this formula, a measured one (COD 9012191) in space group P6_3/mmc too but with its atoms arranged differently."]}, "run_times": {"this_property": ["Our DFT code, r²SCAN single point, 2 runs (6 atoms): 3 s (98 k-points) and 4 s (432 k-points) on 4 vCPUs (AMD EPYC).", "Our DFT code, r²SCAN single point with band energies, 4 runs (6 atoms): from 3 s (98 k-points, bands at 14 k-points) to 6 s (243 k-points, bands at 4 k-points) on 4 vCPUs (AMD EPYC), summing to 19 s.", "Our DFT code, HSE06 single point with band energies (6 atoms, 243 k-points, bands at 4 k-points): 52 s on 16 vCPUs (AMD EPYC).", "Our DFT code, r²SCAN DFPT Γ-point phonons, permittivity and Born charges with their ground state (6 atoms, 243 k-points, further k-points of its own for the field's response): 17 s on 16 vCPUs (AMD EPYC).", "pydefect, finite-size charge corrections, 15 runs: 2 to 4 s each on 4 vCPUs (AMD EPYC), summing to 43 s.", "Its runs, timed or not, include those on the perfect crystal, and the semilocal search for the defect's structures."]}}